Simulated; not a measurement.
{"formula": "CdSiP2", "space_group": "I-42d", "property": "point defect", "of": {"defect": "interstitial P"}, "method": {"name": "HSE06 supercell at one k-point, with the atoms relaxed from where r²SCAN left them after a search in PBEsol, and corrected for its size, with r²SCAN's changes of energy in a larger supercell of 96 atoms", "program": "VASP 6.6.1, with our DFT code for the band gap and the permittivities, and pydefect 0.10.1 for the correction", "known_error": "This sort of defect wasn't checked systematically, but donors' levels deeper than 0.1 eV were 0.3 eV from measured ones on average, and anion vacancies' 0.5 eV; those tests had no larger supercell and no relaxation in the hybrid."}, "notes": ["Charges from +5 to −3 were calculated, in a supercell of 48 atoms whose images lie 10.4 Å apart. There, at one mean-value k-point, away from Γ, VASP relaxed 39 defect structures with PBEsol, and then, with r²SCAN, the best at each charge that the defect held. A relaxation stops, often at its first step in the second functional, once it is predicted to gain under 4 meV more in the first or 8 meV in the second, and that gain is counted. One that runs out of steps may have up to 50 meV left. The size correction (after Kumagai and Oba) uses a static permittivity of 11.8 to 12.3 by axis.", "Each charge's spin was chosen in PBEsol, at a k-point that splits degenerate levels, so a higher one may be the true one. Only its likeliest places were calculated, so a lower one may have been missed. Only the nearest neighbours are listed, so longer bonds may be left out.", "The remaining notes are on the crystal's structure and ground state.", "The gap in r²SCAN is typically 20 to 30% too narrow, by our tests."], "caution": "Some of these results are doubtful; see the notes after them.", "structure": {"cell": {"a": 5.694, "c": 10.482}, "sites": [["Cd", "4a", 0, 0, 0], ["Si", "4b", 0, 0, 0.5], ["P", "8d", 0.2962, 0.25, 0.125]], "relaxed_in": "r²SCAN", "starting_structure": "a calculated one from the Open Quantum Materials Database"}, "values": {"host_band_gap_eV": 2.01, "stable_charges": [2, 1, 0, -1], "transition_levels": [{"charges": "+2/+1", "above_valence_band_eV": 0.18, "below_conduction_band_eV": 1.83}, {"charges": "+1/0", "above_valence_band_eV": 0.92, "below_conduction_band_eV": 1.09}, {"charges": "0/-1", "above_valence_band_eV": 1.42, "below_conduction_band_eV": 0.59}], "capture_of_a_carrier": {"charge_before": 1, "captures": "electron", "zero_phonon_line_eV": 1.09, "relaxation_energy_eV": 1.17, "mean_phonon_energy_meV": null, "huang_rhys_factor": null, "classical_barrier_to_nonradiative_capture_eV": null, "emission_peak_if_radiative_eV": null, "emission_width_at_300_K_eV": null}}, "ground_state": {"method": "r²SCAN", "program": "our DFT code", "energy_above_hull_meV_per_atom": 0, "magnetic_order": "none"}, "notes_on_the_results": {"notes": ["VASP then relaxed the perfect cell and nine of the defect's structures in HSE06, on the same lattice. The perfect cell's atoms moved by up to 0.01 Å, which gained 0.00 eV, and the defect's structures were given the same moves beforehand. The valence-band top is the perfect cell's highest level, moved by r²SCAN's step from its k-point to the true top, and the gap of 2.0 eV is HSE06's by our DFT code.", "With r²SCAN, VASP also relaxed the states that are stable or nearly so in a larger supercell, of 96 atoms whose images lie 13.2 Å apart, and corrected them likewise. That changed their energies by −0.02 eV at +3, +0.02 eV at +2, +0.09 eV at +1, +0.11 eV at 0 and +0.19 eV at −1. HSE06 wasn't run in that cell, and its energies at those charges are given the same changes.", "As the Fermi level rises through the gap, the defect's charge goes from +2 to +1, then 0, then −1. (+2/+1) lies 0.18 eV above the valence-band top and 1.83 eV below the conduction-band bottom. (+1/0) lies 0.92 eV above the valence-band top and 1.09 eV below the conduction-band bottom. (0/−1) lies 1.42 eV above the valence-band top and 0.59 eV below the conduction-band bottom.", "Counting from the valence-band top, the study from r²SCAN's energies, in the same gap, has (+2/+1) at 0.28 eV; (+1/0) at 0.84 eV; (0/−1) at 1.44 eV.", "At a charge of −1, it has 1 P at 2.11 Å and 1 Si at 2.13 Å, and one P atom has moved 0.8 Å away from it. At a charge of 0, with one unpaired electron and 47% of the atoms' spin on one P, it has 1 P at 2.08 Å and 1 Si at 2.17 Å, and one P atom has moved 0.8 Å away from it. At a charge of +1, it has 2 P at 2.18 to 2.24 Å and 2 Cd at 2.52 to 2.57 Å, and one Cd atom has moved 1.0 Å away from it. At a charge of +2, with one unpaired electron and 54% of the atoms' spin on two P, it has 2 P at 2.15 to 2.22 Å and 1 Cd at 2.56 Å, and one Cd atom has moved 1.0 Å away from it.", "At a charge of +3 it can rearrange, but the best such structure that was found misses being stable by 0.23 eV where it comes nearest: it has 4 P at 2.20 to 2.56 Å.", "The defect's own relaxation in HSE06 gained 0.07 eV at +5, 0.04 eV at +4, 0.03 eV at +3, 0.02 eV at +2, 0.01 eV at +1, 0.01 eV at 0, 0.01 eV at −1 and 0.02 eV at −3.", "At a charge of +1 the defect can capture an electron from the conduction-band bottom, which frees 1.09 eV. The atoms then rearrange, by 23.6 amu^½ Å in mass-weighted distance, and give 1.17 eV to phonons, which is more than that, so it gives off no light. Of that relaxation, 0.04 eV is the correction for the cell's size, mostly for the ions' polarisation beyond it. The motion and its forces are only those within the cell. An atom moves by 1.5 Å or more, so that distance is too long if a like site lies nearer. By the forces that set off that motion, the phonons' mean energy is 10 meV, and so the Huang–Rhys factor is 116. The two states' parabolas cross 0.00 eV up, which is the classical barrier to capture without light. Any error in HSE06's gap passes into these energies. One pair of parabolas doesn't describe so long a move, so the phonons' energy, the Huang–Rhys factor and the barrier can't be trusted. In our one test, HSE06 put the emission of C in GaN 0.6 eV too low.", "That near the valence-band top, and at so high a charge, (+2/+1) may not lie in the gap at all, given the error of the correction for the cell's size."]}, "run_times": {"this_property": ["Our DFT code, r²SCAN single point (8 atoms, 75 k-points): 7 s on 4 vCPUs (AMD EPYC).", "Our DFT code, HSE06 single point with band energies (8 atoms, 75 k-points, bands at 3 k-points): 36 s on 16 vCPUs (AMD EPYC).", "Our DFT code, r²SCAN single point with band energies (8 atoms, 5×5×5 k-mesh, bands at 4 k-points): 8 s on 4 vCPUs (AMD EPYC).", "Our DFT code, r²SCAN DFPT Γ-point phonons, permittivity and Born charges with their ground state (8 atoms, 5×5×5 k-mesh, further k-points of its own for the field's response): 20 s on 16 vCPUs (AMD EPYC).", "pydefect, finite-size charge corrections, 62 runs: 2 to 3 s each on 4 vCPUs, summing to 2.2 min.", "Its runs, timed or not, include those on the perfect crystal, and the semilocal search for the defect's structures."]}}